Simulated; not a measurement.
{"formula": "SrMg5Au3", "space_group": "Cmcm", "property": "orbital make-up of the electronic states", "method": {"name": "r²SCAN, with Löwdin's projections of the states", "program": "our DFT code", "known_error": "In our tests on 61 crystals, our DFT code and VASP agreed within 0.05 eV on a centre and 1 point on a share nine times in ten, but another choice of orbitals often changes a share by 10 to 60% of itself, and typically moves a centre by 0.1 eV, or by 0.3 for an early metal's d and 0.7 for a metal's p."}, "notes": ["Our DFT code projects the states on free atoms' orbitals, made orthogonal by Löwdin's method, and our own script averages over energy, so counts and shares are approximate.", "A shell's centre is the mean energy of the middle 80% of its filled states, over all its element's atoms, and its marks are the means around their 10% and 90% points. Its count includes its share of the bonds, so a formally empty shell has one too.", "Energies are from the Fermi level, and states are counted down to −12 eV. A shell may have gaps between its marks, so its centre is a mean and needn't be a level. Weight in a distant band can pull a mark far out, and the centre too.", "Densities of states are of both spins, and are converged to about 5%, except beside narrow peaks and in dips. Those at the Fermi level are averaged over about 0.1 eV, so beside a steep edge they take in its tail.", "The empty d shell of Sr is projected on for the shares, and not for the counts.", "The d shell of Sr is wide enough to take in part of the neighbours' states, so its weight at the Fermi level can be too high.", "These states are calculated without spin–orbit coupling, which would split Au 5d."], "caution": "Some of these results are doubtful; see the notes after them.", "structure": {"cell": {"a": 4.308, "b": 14.372, "c": 13.331}, "sites": [["Sr", "4c", 0, 0.1625, 0.25], ["Mg", "4a", 0, 0, 0], ["Mg", "8f", 0, 0.1986, 0.5599], ["Mg", "8f", 0, 0.4424, 0.1434], ["Au", "4c", 0, 0.8775, 0.25], ["Au", "8f", 0, 0.3842, 0.5525]], "relaxed_in": "r²SCAN", "starting_structure": "a calculated one from the Alexandria database"}, "values": {"filled_shells": {"Au 5d": {"electrons_per_atom": 9.8, "centre_eV": -5.01, "lower_mark_eV": -5.6, "upper_mark_eV": -4.6}}, "states_at_the_fermi_level_per_eV_per_atom": 0.43, "mean_states_per_eV_per_atom_in_ranges_from_the_fermi_level": {"−1.5 to 0 eV": 0.34, "−0.3 to 0 eV": 0.43, "0 to 0.3 eV": 0.42, "0 to 1.5 eV": 0.41}, "shares_at_the_fermi_level_percent": {"Sr 4d": 20, "Au 5d": 3, "the rest": 77}, "states_at_the_fermi_level_per_eV_per_atom_of_its_element": {"Sr 4d": 0.75, "Au 5d": 0.042}}, "ground_state": {"method": "r²SCAN", "program": "our DFT code", "energy_above_hull_meV_per_atom": 55, "magnetic_order": "none"}, "notes_on_the_results": {"notes": ["Within 1.5 eV of the Fermi level the density of states, per eV and atom and averaged over about 0.1 eV, is highest (0.47) at +1.10 eV. Within 1.5 eV of the Fermi level it is lowest (0.22) at −1.40 eV.", "The rest of the states lies in shells that aren't named, such as most elements' outer s, or in no orbital, as between the atoms. At the Fermi level it is so large that the named shells are a poor description. Most metals' empty p shells aren't projected on, so their neighbours' counts and shares take in part of that weight."]}, "run_times": {"this_property": ["Our DFT code, r²SCAN single point with density of states, 2 runs (18 atoms, 243 k-points, 1,280-point k-mesh for the density of states): 2.3 to 3.2 min each on 16 vCPUs (Intel Xeon).", "Of these, the runs added for the analysis of the shells (methods run: r²SCAN) used 51 vCPU-minutes.", "Of these, the runs added for the analysis of the Fermi level (methods run: r²SCAN) used 37 vCPU-minutes.", "A calculation may also rest on runs that weren't added for it."]}}